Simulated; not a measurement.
{"formula": "RbCuBr3", "space_group": "I4/mmm", "property": "lattice thermal conductivity", "of": {"temperature_K": 300}, "method": {"name": "the phonons' Boltzmann equation with three-phonon, four-phonon and isotope scattering but none by electrons, and wave-like tunnelling between branches, on forces from r²SCAN+rVV10", "program": "The DFT code, phono3py 4.13 and FourPhonon 1.3, with our own scripts for the force constants", "known_error": "In our tests near 300 K, some in PBEsol, crystals that were too anharmonic for this method or had imaginary modes came out at 0.3 to 4 times the measured value."}, "notes": ["The crystal is taken as perfectly ordered, and any mixing of its elements on one kind of site, as in a solid solution, would usually lower the conductivity, and greatly if their masses differ widely.", "An element's sites are numbered in the order in which the structure lists them.", "The supercells' electrons are smeared by 0.2 eV, which weakens any anomaly that comes from the Fermi surface.", "Wavevectors q are in the reciprocal axes of the conventional cell."], "caution": "Some of these results are doubtful; see the notes after them.", "structure": {"cell": {"a": 7.224, "c": 10.666}, "sites": [["Rb", "4d", 0, 0.5, 0.25], ["Cu", "2a", 0, 0, 0], ["Cu", "2b", 0, 0, 0.5], ["Br", "4e", 0, 0, 0.2201], ["Br", "8h", 0.2654, 0.2654, 0]], "relaxed_in": "r²SCAN+rVV10", "starting_structure": "a calculated one from the Open Quantum Materials Database"}, "values": {"conductivity_W_per_m_K": null}, "ground_state": {"method": "r²SCAN+rVV10", "program": "dft", "energy_above_hull_meV_per_atom": 0, "magnetic_order": "none"}, "notes_on_the_results": {"notes": ["The conductivity isn't settled, since at 300 K the calculated widths of its phonons are on average 13.7% of their frequencies, and we trust this perturbation theory only up to 8%. Without four-phonon scattering, whose calculated rates are unsure once they are so high, the mean width would be 7.8%. The fitted force constants give no imaginary phonon.", "The solution itself came to 0.31 W/(m K), as a mean over directions. That and the figures below may be far off, and count as no values. In our tests, crystals that were too anharmonic mostly came out at 0.4 to 0.9 times their measured conductivities, but CuI at 4 times. The force constants were fitted to the forces in 82 randomly displaced supercells, without the long-range forces of Born charges, which need a gap.", "By direction, the solution came to 0.34 W/(m K) in the plane of a and b, and 0.25 along c.", "In r²SCAN+rVV10 the crystal has no gap, or one of under 0.1 eV. Heat that electrons carry, which is most of a good metal's, is left out, and so is their scattering of phonons. In our test, InAs, InSb and black phosphorus, whose calculated gaps are under 0.1 eV, came within 13% of their measured conductivities. Cu, TiC and θ-TaN came within 15% of the lattice's part in published calculations that have that scattering, but W was 4 times as high. Al was about 2 to 3.5 times as high as published even without it. TiN, HfN, TaC and NbC, which were checked for their high values, were 4 to 9 times as high as published lattice parts.", "The heat capacity is 1.45 MJ/(m³ K). In displacements as large as classical thermal motion's, the cubic forces are 25% of the harmonic ones. The strongest bonds set that figure, which says little of a loosely held atom. Over all the modes, most of which carry little heat, the phonons' widths are on average 13.7% of their frequencies, and would be 7.8% without four-phonon scattering. Four-phonon collisions make 28% of the scattering of those that carry the heat.", "Half of the heat is carried by phonons below 34 cm⁻¹, and nine tenths below 149, in a spectrum that reaches 268 and whose widest gap runs from 192 to 235. Half is carried by free paths of over 1.6 nm, in modes that hold 2.5% of the heat capacity. Half is carried by phonons that are faster than 1.4 km/s, and half by those that live longer than 1.2 ps. These medians follow whichever modes still carry the heat, so more scattering can raise them.", "By frequency, in steps of 20 cm⁻¹ from zero, the shares of the heat are 25, 34, 14, 4, 4, 4, 3, 6 and 5%, with 1% above 180. By branch, counted from the lowest at each wavevector, the first 6 carry 13, 24, 17, 7, 5 and 6%, and the other 24 together 29%.", "These are the 8 modes with the largest shares of the heat on this mesh of 810 wavevectors, each with its number of equivalent wavevectors, its frequency, speed and lifetime, and their joint share: branch 3 at q = (1/9, 0, 0), ×4, 16 cm⁻¹, 3.1 km/s, 8.8 ps, 5.8%; branch 2 at q = (1/9, 0, 1/5), ×8, 14 cm⁻¹, 1.7 km/s, 11 ps, 4.4%; branch 2 at q = (1/9, 1/9, 0), ×4, 13 cm⁻¹, 1.7 km/s, 11 ps, 1.9%; branch 2 at q = (2/9, 1/9, 1/5), ×16, 21 cm⁻¹, 1.6 km/s, 3.5 ps, 1.7%; branch 3 at q = (1/9, 1/9, 0), ×4, 21 cm⁻¹, 2.9 km/s, 3.2 ps, 1.7%; branch 2 at q = (1/9, 0, 0), ×4, 8 cm⁻¹, 1.5 km/s, 11 ps, 1.6%; branch 3 at q = (1/9, 0, 1/5), ×8, 21 cm⁻¹, 2.6 km/s, 1.6 ps, 1.5%; branch 2 at q = (1/9, 1/9, 1/5), ×8, 15 cm⁻¹, 1.6 km/s, 4.9 ps, 1.4%. The modes nearest Γ also stand for the longer waves that the mesh misses, so their shares, and those of the lowest frequencies, depend on the mesh. The four-phonon rates are sampled at random, so the lifetime and share of a mode that is scattered mostly that way can be far off.", "It would be 29% higher without four-phonon scattering, the same with one isotope of each element, and the same by relaxation times, which treat every collision as resisting the flow. Tunnelling between modes gives 42% of it, or 0.13 W/(m K), which is left out of the shares of the heat above. Our own correction for the longest sound waves, which phono3py's mesh samples poorly, gives 5% of the conductivity. In grains of 100 nm, whose walls scatter every phonon, it is 0.30 W/(m K), or 97% as much. That includes 0.13 W/(m K) of tunnelling, which was calculated again with the walls' scattering added to the modes' widths. Of the heat in those grains, tunnelling aside, half is carried below 36 cm⁻¹ and nine tenths below 150, and the lowest three branches carry 51%. With tunnelling, the conductivity within such a grain is 0.33 W/(m K) along a, 0.33 along b and 0.24 along c. Tunnelling isn't calculated again for the mean values without four-phonon scattering and with one isotope of each element, but is held at 0.13 W/(m K).", "By the fitted force constants, the lowest optical mode at Γ is 20 cm⁻¹, moving the atoms mostly perpendicular to c, with 100% of its kinetic energy on Br (100% on Br2); and the lowest mode of the waves that double the cell, at the zone-boundary point q = (0, 0, 1), is 23 cm⁻¹, moving the atoms mostly perpendicular to c, with 100% of its kinetic energy on Br (100% on Br2). Under 40 cm⁻¹ the fit can be off by tens of cm⁻¹, and can hide a weak instability. A mode can be low because its atoms are heavy, so these shares needn't show which atom is held most loosely.", "At 300 K its phonons are strongly damped. Heat then also shifts their frequencies, which is left out, and can change the value by a third or more.", "A separate calculation of its harmonic spectrum, by frozen waves, found no imaginary mode at its own wavevectors.", "The remaining notes are on the crystal's structure and ground state.", "The ground state's bands, in r²SCAN+rVV10, touch or overlap only slightly, and that functional can close a real gap."]}, "run_times": {"this_property": ["Drawing of randomly displaced supercells: 1 s on 4 vCPUs (AMD EPYC).", "r²SCAN+rVV10 single point, 86 runs: from 12 s (40 atoms, 16 k-points) to 3.1 min (50 atoms, 50 k-points) on 16 vCPUs (Intel Xeon), summing to 48 min.", "phono3py and FourPhonon, phonon Boltzmann transport with three-phonon scattering and randomly sampled four-phonon processes, after a fit of force constants to given forces (10 atoms, 810 three-phonon q-points): 2.8 min on 16 vCPUs (AMD EPYC).", "Together these used 13 vCPU-hours."]}}